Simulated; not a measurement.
{"material": "amorphous Nb₀.₆Ge₀.₄O₂.₃ on Si", "family": "amorphous insulators on silicon, germanium and other cubic channels", "design": {"channel": "Si", "host": "Nb", "guest": "Ge", "share": 0.4, "nitrogen": 0}, "what": "one periodic stack of amorphous Nb₀.₆Ge₀.₄O₂.₃ and Si(001), with two interfaces", "formula": "Nb20Ge13O92Si88", "method": "A stack is periodic, with two abrupt interfaces on Si(001), and has no native oxide, interlayer, hydrogen or fixed charge. The insulator has just enough extra anions to take the electrons of the faces' cut bonds. The insulator was melted and quenched between the faces by the learned potential PET-MAD, with every mass set to 25 u, under restraints that keep the channel whole, its back bonds free of anions, the anions apart and the film unpolarised. Then r²SCAN relaxed it for up to about eight steps at one k-point, with the channel's inner planes held, and lined up the two sides by the potentials at their atoms. The insulator's edges are medians over 6 cells of the glass alone, which PET-MAD quenched and r²SCAN relaxed. They are from PBE0 with 1/ε∞ of exact exchange, in one snapshot of PET-MAD's zero-point and 300 K vibrations. The channel's edges are HSE06's at r²SCAN's lattice, with the valence edge raised as spin–orbit coupling raises r²SCAN's. The code is our DFT code, but for the channel's lattice and spin–orbit shift and the glass's ε∞, which are VASP's.", "check_against_measurements": {"summary": "This method failed its check, against internal photoemission from one group on 12 channels and photoemission from seven groups on silicon. Between channels, a change in the insulator's conduction edge over the channel's valence edge was 0.68 eV off (root mean square), where 0.5 was allowed and predicting no change gives 0.70. A change of insulator was 0.69 eV off for electrons, against 0.64, and 0.87 for holes, against 0.92. Without silica, both were about twice as far off as predicting no change. Against internal photoemission, the conduction edges of insulators other than silica lay 0.5 eV too low on silicon, on average, and 0.5 eV too high on germanium. Barriers for holes were 0.7 eV too high on average, and Al₂O₃'s and HfO₂'s on silicon 0.9 to 2.3 eV too high. Nine of the alloy channels weren't compared, SiGe among them. The channel's gap, which the barrier for electrons subtracts, is unchecked, as are the density, the permittivity and the bonds.", "properties": {}}, "caveats": ["The potential feels no long-range field, and it sets where the ions near the interface end up, and so the interface's dipole. Melting eight pairs again in r²SCAN moved their mean barriers by up to 0.7 eV, and the standard errors leave that out.", "A stack has a gap if r²SCAN gives it over 0.3 eV at its one k-point. The others are averaged in, and the mean is unsound if they are the majority.", "By our own rule, a cell is partly crystallised if its cations' strongest Bragg peak is over half a perfect crystal's. Glassy ones have 0.15 to 0.4 of it, and some lie between.", "The hybrid's gaps of these glasses can miss those of real films by about 2 eV either way. Silica's is 9.9 eV against a measured 8.9 (Afanas'ev and Stesmans, 2000)."], "this_stack": {"electron_barrier_ev": 1.315, "hole_barrier_ev": 3.748, "r2scan_gap_at_one_k_point_ev": 0.358}, "mean_of_all_stacks": {"electron_barrier_ev": 1.061, "hole_barrier_ev": 4.006, "percent_with_a_gap": 50.0}, "partly_crystallised": false, "strongest_bragg_peak_of_the_cations": 0.236, "mean_atom_of_the_channel_faces": {"bonds_to_insulator_anions": 2.062, "bonds_to_insulator_cations": 0.0, "bonds_along_the_face": 0.0, "share_with_under_four_bonds": 0.0}, "largest_force_left_ev_angstrom": 0.353, "quench_ps": 14.1, "structure_from_learned_potential": {"lattice_angstrom": [[10.88, 0.0, 0.0], [0.0, 10.88, 0.0], [0.0, 0.0, 34.282]], "sites_fractional": [["Si", 0.9919, 0.9819, 0.3979], ["Si", 0.2628, 0.2796, 0.3958], ["Si", 0.9622, 0.4979, 0.3955], ["Si", 0.2528, 0.7514, 0.3996], ["Si", 0.4238, 0.9763, 0.4174], ["Si", 0.7666, 0.2824, 0.3959], ["Si", 0.4914, 0.4602, 0.3984], ["Si", 0.767, 0.7948, 0.3995], ["Si", 0.12, 0.3896, 0.3581], ["Si", 0.3755, 0.1166, 0.3619], ["Si", 0.1247, 0.8691, 0.3572], ["Si", 0.3783, 0.6164, 0.362], ["Si", 0.6237, 0.3699, 0.3532], ["Si", 0.8782, 0.1287, 0.3607], ["Si", 0.6244, 0.8843, 0.3568], ["Si", 0.8571, 0.6376, 0.3569], ["Si", 0.0016, 0.2524, 0.319], ["Si", 0.2501, 0.9988, 0.3187], ["Si", 0.9969, 0.7484, 0.3175], ["Si", 0.2523, 0.5038, 0.3181], ["Si", 0.496, 0.2399, 0.3178], ["Si", 0.7522, 0.0053, 0.3185], ["Si", 0.5002, 0.7486, 0.3201], ["Si", 0.746, 0.5026, 0.3164], ["Si", 0.125, 0.125, 0.2777], ["Si", 0.375, 0.375, 0.2777], ["Si", 0.125, 0.625, 0.2777], ["Si", 0.375, 0.875, 0.2777], ["Si", 0.625, 0.125, 0.2777], ["Si", 0.875, 0.375, 0.2777], ["Si", 0.625, 0.625, 0.2777], ["Si", 0.875, 0.875, 0.2777], ["Si", 0.0, 0.0, 0.238], ["Si", 0.25, 0.25, 0.238], ["Si", 0.0, 0.5, 0.238], ["Si", 0.25, 0.75, 0.238], ["Si", 0.5, 0.0, 0.238], ["Si", 0.75, 0.25, 0.238], ["Si", 0.5, 0.5, 0.238], ["Si", 0.75, 0.75, 0.238], ["Si", 0.125, 0.375, 0.1983], ["Si", 0.375, 0.125, 0.1983], ["Si", 0.125, 0.875, 0.1983], ["Si", 0.375, 0.625, 0.1983], ["Si", 0.625, 0.375, 0.1983], ["Si", 0.875, 0.125, 0.1983], ["Si", 0.625, 0.875, 0.1983], ["Si", 0.875, 0.625, 0.1983], ["Si", 0.0, 0.25, 0.1587], ["Si", 0.25, 0.0, 0.1587], ["Si", 0.0, 0.75, 0.1587], ["Si", 0.25, 0.5, 0.1587], ["Si", 0.5, 0.25, 0.1587], ["Si", 0.75, 0.0, 0.1587], ["Si", 0.5, 0.75, 0.1587], ["Si", 0.75, 0.5, 0.1587], ["Si", 0.125, 0.125, 0.119], ["Si", 0.375, 0.375, 0.119], ["Si", 0.125, 0.625, 0.119], ["Si", 0.375, 0.875, 0.119], ["Si", 0.625, 0.125, 0.119], ["Si", 0.875, 0.375, 0.119], ["Si", 0.625, 0.625, 0.119], ["Si", 0.875, 0.875, 0.119], ["Si", 0.0035, 0.9997, 0.0798], ["Si", 0.2489, 0.2472, 0.0791], ["Si", 0.0027, 0.4991, 0.0786], ["Si", 0.2549, 0.7437, 0.0799], ["Si", 0.5011, 0.0022, 0.0792], ["Si", 0.7492, 0.2474, 0.0796], ["Si", 0.5044, 0.4989, 0.0781], ["Si", 0.7531, 0.7447, 0.0796], ["Si", 0.1242, 0.3699, 0.0388], ["Si", 0.3737, 0.1239, 0.0388], ["Si", 0.1279, 0.8683, 0.0425], ["Si", 0.3835, 0.6277, 0.038], ["Si", 0.6282, 0.3691, 0.0383], ["Si", 0.8762, 0.1238, 0.0412], ["Si", 0.6302, 0.8744, 0.0423], ["Si", 0.8782, 0.6225, 0.0383], ["Si", 0.9786, 0.2611, 0.9993], ["Si", 0.2752, 0.9648, 0.0031], ["Si", 0.9825, 0.7746, 0.0006], ["Si", 0.2674, 0.4833, 0.002], ["Si", 0.474, 0.2727, 0.999], ["Si", 0.7714, 0.9789, 0.0025], ["Si", 0.4989, 0.7737, 0.9986], ["Si", 0.7751, 0.4731, 0.9995], ["O", 0.0113, 0.3996, 0.7562], ["Nb", 0.6664, 0.7169, 0.7673], ["O", 0.1861, 0.2443, 0.4358], ["O", 0.0021, 0.806, 0.7006], ["Ge", 0.6684, 0.0472, 0.9155], ["O", 0.3779, 0.2201, 0.5624], ["O", 0.1496, 0.9961, 0.7246], ["O", 0.8839, 0.1575, 0.5646], ["O", 0.6533, 0.6779, 0.819], ["O", 0.9796, 0.5769, 0.4356], ["O", 0.1134, 0.1854, 0.7781], ["O", 0.8205, 0.7181, 0.9168], ["O", 0.1945, 0.1073, 0.5087], ["Ge", 0.1103, 0.8451, 0.7367], ["Ge", 0.5975, 0.8269, 0.4718], ["O", 0.9811, 0.7939, 0.4903], ["Nb", 0.8085, 0.0287, 0.6133], ["O", 0.4121, 0.9664, 0.5222], ["Nb", 0.1243, 0.0901, 0.9228], ["O", 0.8735, 0.4067, 0.8969], ["O", 0.8853, 0.7507, 0.8368], ["Nb", 0.1675, 0.6637, 0.9237], ["O", 0.8841, 0.9135, 0.5682], ["O", 0.0617, 0.72, 0.879], ["O", 0.6839, 0.4845, 0.5016], ["O", 0.7584, 0.8624, 0.776], ["O", 0.5795, 0.7413, 0.9603], ["Nb", 0.8846, 0.2609, 0.8784], ["O", 0.7002, 0.2509, 0.512], ["O", 0.468, 0.4999, 0.5478], ["Ge", 0.635, 0.3549, 0.4724], ["Ge", 0.6796, 0.6529, 0.9298], ["Ge", 0.045, 0.1092, 0.739], ["O", 0.4164, 0.3208, 0.8782], ["O", 0.5765, 0.471, 0.4368], ["O", 0.1883, 0.7175, 0.442], ["O", 0.2595, 0.2212, 0.943], ["O", 0.55, 0.7557, 0.5726], ["O", 0.4011, 0.9816, 0.5932], ["Nb", 0.6309, 0.6054, 0.5356], ["Nb", 0.8949, 0.8483, 0.8833], ["Ge", 0.1873, 0.1004, 0.4583], ["O", 0.5141, 0.052, 0.9042], ["O", 0.9439, 0.4934, 0.5641], ["O", 0.948, 0.6229, 0.7727], ["Nb", 0.5323, 0.9147, 0.5619], ["O", 0.0205, 0.1813, 0.9624], ["Ge", 0.0586, 0.6705, 0.468], ["O", 0.0476, 0.2072, 0.8864], ["O", 0.7336, 0.7398, 0.706], ["O", 0.8733, 0.3887, 0.6328], ["O", 0.7102, 0.5292, 0.9616], ["O", 0.2663, 0.072, 0.8893], ["O", 0.5032, 0.2216, 0.9562], ["O", 0.0059, 0.2059, 0.7002], ["O", 0.7165, 0.5493, 0.7554], ["O", 0.0631, 0.0207, 0.4385], ["O", 0.0983, 0.3046, 0.5749], ["O", 0.1974, 0.9969, 0.965], ["O", 0.5307, 0.7048, 0.4959], ["Nb", 0.3927, 0.3636, 0.5295], ["O", 0.8717, 0.3844, 0.4076], ["O", 0.2403, 0.7563, 0.7383], ["O", 0.9082, 0.0453, 0.7565], ["O", 0.1514, 0.0495, 0.5814], ["O", 0.7451, 0.1774, 0.8983], ["O", 0.5466, 0.9509, 0.4436], ["Nb", 0.33, 0.4492, 0.8524], ["O", 0.6934, 0.5263, 0.5832], ["Nb", 0.0575, 0.332, 0.8024], ["Ge", 0.842, 0.1843, 0.5141], ["O", 0.084, 0.5671, 0.5057], ["O", 0.231, 0.3927, 0.5177], ["O", 0.0477, 0.727, 0.9617], ["O", 0.498, 0.7282, 0.7589], ["O", 0.9182, 0.5749, 0.6931], ["O", 0.2061, 0.537, 0.9635], ["Nb", 0.8682, 0.2615, 0.6705], ["Nb", 0.849, 0.8702, 0.5186], ["O", 0.7162, 0.7612, 0.4433], ["O", 0.3923, 0.8775, 0.9918], ["O", 0.0109, 0.9572, 0.9099], ["O", 0.7019, 0.0395, 0.9658], ["O", 0.2405, 0.5334, 0.8874], ["O", 0.3694, 0.84, 0.4098], ["Nb", 0.8764, 0.5061, 0.739], ["O", 0.0253, 0.4943, 0.8323], ["O", 0.3303, 0.0419, 0.4473], ["O", 0.9046, 0.9815, 0.8403], ["O", 0.0381, 0.8429, 0.7838], ["O", 0.4809, 0.3119, 0.4869], ["O", 0.8674, 0.6586, 0.6249], ["O", 0.8776, 0.3682, 0.9883], ["O", 0.3236, 0.5106, 0.7476], ["Nb", 0.0533, 0.4135, 0.5306], ["O", 0.9666, 0.1243, 0.6298], ["O", 0.9062, 0.2772, 0.8225], ["O", 0.8065, 0.3485, 0.7113], ["O", 0.7401, 0.9225, 0.8942], ["O", 0.7692, 0.7096, 0.5299], ["O", 0.8206, 0.8998, 0.6463], ["Ge", 0.6289, 0.5306, 0.8446], ["O", 0.868, 0.0361, 0.4963], ["Nb", 0.864, 0.7431, 0.6744], ["Nb", 0.3891, 0.1813, 0.9115], ["Ge", 0.038, 0.1621, 0.5857], ["O", 0.6625, 0.9105, 0.513], ["O", 0.2234, 0.3592, 0.822], ["Ge", 0.8397, 0.5178, 0.6026], ["O", 0.6573, 0.0132, 0.5872], ["O", 0.3803, 0.3884, 0.9945], ["O", 0.2067, 0.6599, 0.8107], ["O", 0.6996, 0.2511, 0.4374], ["O", 0.4303, 0.552, 0.8226], ["O", 0.9599, 0.2984, 0.503], ["O", 0.8852, 0.8824, 0.4103], ["Ge", 0.8958, 0.9297, 0.7928], ["Nb", 0.0349, 0.6587, 0.8229], ["O", 0.8768, 0.8779, 0.9905], ["Nb", 0.3377, 0.6471, 0.7712], ["Nb", 0.3043, 0.0664, 0.5533], ["O", 0.749, 0.1486, 0.6519], ["O", 0.3743, 0.3708, 0.4092], ["O", 0.5901, 0.599, 0.8918], ["O", 0.2866, 0.764, 0.9264]]}, "structure_after_r2scan": {"lattice_angstrom": [[10.88, 0.0, 0.0], [0.0, 10.88, 0.0], [0.0, 0.0, 34.282]], "sites_fractional": [["Si", 0.0003, 0.9777, 0.3973], ["Si", 0.2655, 0.2762, 0.3957], ["Si", 0.9651, 0.496, 0.3935], ["Si", 0.2571, 0.7477, 0.3984], ["Si", 0.4305, 0.9751, 0.4166], ["Si", 0.7733, 0.2785, 0.3948], ["Si", 0.4954, 0.455, 0.3981], ["Si", 0.7766, 0.7894, 0.3991], ["Si", 0.1226, 0.3863, 0.3574], ["Si", 0.3782, 0.1146, 0.3609], ["Si", 0.1278, 0.864, 0.3566], ["Si", 0.3828, 0.6121, 0.3624], ["Si", 0.6274, 0.3662, 0.3532], ["Si", 0.8853, 0.126, 0.3613], ["Si", 0.6353, 0.873, 0.3546], ["Si", 0.8594, 0.6352, 0.3546], ["Si", 0.0022, 0.2518, 0.3186], ["Si", 0.2506, 0.9973, 0.3186], ["Si", 0.9978, 0.7487, 0.3166], ["Si", 0.254, 0.5034, 0.3181], ["Si", 0.4973, 0.2405, 0.3176], ["Si", 0.7554, 0.0075, 0.3187], ["Si", 0.4981, 0.7464, 0.3201], ["Si", 0.7446, 0.5008, 0.316], ["Si", 0.125, 0.125, 0.2777], ["Si", 0.375, 0.375, 0.2777], ["Si", 0.125, 0.625, 0.2777], ["Si", 0.375, 0.875, 0.2777], ["Si", 0.625, 0.125, 0.2777], ["Si", 0.875, 0.375, 0.2777], ["Si", 0.625, 0.625, 0.2777], ["Si", 0.875, 0.875, 0.2777], ["Si", 0.0, 0.0, 0.238], ["Si", 0.25, 0.25, 0.238], ["Si", 0.0, 0.5, 0.238], ["Si", 0.25, 0.75, 0.238], ["Si", 0.5, 0.0, 0.238], ["Si", 0.75, 0.25, 0.238], ["Si", 0.5, 0.5, 0.238], ["Si", 0.75, 0.75, 0.238], ["Si", 0.125, 0.375, 0.1983], ["Si", 0.375, 0.125, 0.1983], ["Si", 0.125, 0.875, 0.1983], ["Si", 0.375, 0.625, 0.1983], ["Si", 0.625, 0.375, 0.1983], ["Si", 0.875, 0.125, 0.1983], ["Si", 0.625, 0.875, 0.1983], ["Si", 0.875, 0.625, 0.1983], ["Si", 0.0, 0.25, 0.1587], ["Si", 0.25, 0.0, 0.1587], ["Si", 0.0, 0.75, 0.1587], ["Si", 0.25, 0.5, 0.1587], ["Si", 0.5, 0.25, 0.1587], ["Si", 0.75, 0.0, 0.1587], ["Si", 0.5, 0.75, 0.1587], ["Si", 0.75, 0.5, 0.1587], ["Si", 0.125, 0.125, 0.119], ["Si", 0.375, 0.375, 0.119], ["Si", 0.125, 0.625, 0.119], ["Si", 0.375, 0.875, 0.119], ["Si", 0.625, 0.125, 0.119], ["Si", 0.875, 0.375, 0.119], ["Si", 0.625, 0.625, 0.119], ["Si", 0.875, 0.875, 0.119], ["Si", 0.0018, 0.0017, 0.0793], ["Si", 0.2464, 0.25, 0.0789], ["Si", 0.0011, 0.5007, 0.0788], ["Si", 0.2501, 0.7484, 0.0792], ["Si", 0.4973, 0.0052, 0.0795], ["Si", 0.7475, 0.2506, 0.0789], ["Si", 0.5005, 0.5032, 0.0779], ["Si", 0.7497, 0.7467, 0.0802], ["Si", 0.1227, 0.3739, 0.0379], ["Si", 0.3712, 0.128, 0.0383], ["Si", 0.1233, 0.872, 0.0402], ["Si", 0.3787, 0.6331, 0.0374], ["Si", 0.6247, 0.3755, 0.0378], ["Si", 0.8756, 0.1267, 0.0398], ["Si", 0.6231, 0.8742, 0.0433], ["Si", 0.8761, 0.627, 0.0394], ["Si", 0.9747, 0.269, 0.9983], ["Si", 0.2683, 0.9748, 0.0018], ["Si", 0.9715, 0.7789, 0.0002], ["Si", 0.2643, 0.4896, 0.0016], ["Si", 0.4693, 0.2803, 0.9997], ["Si", 0.7621, 0.9807, 0.0052], ["Si", 0.4886, 0.7826, 0.9984], ["Si", 0.7726, 0.4829, 0.0006], ["O", 0.928, 0.3602, 0.7737], ["Nb", 0.6542, 0.6857, 0.7681], ["O", 0.1902, 0.2395, 0.4356], ["O", 0.016, 0.788, 0.6999], ["Ge", 0.676, 0.0897, 0.923], ["O", 0.3911, 0.2047, 0.5627], ["O", 0.1316, 0.0007, 0.7327], ["O", 0.8916, 0.1439, 0.5643], ["O", 0.6461, 0.6424, 0.8196], ["O", 0.9827, 0.5852, 0.431], ["O", 0.0531, 0.1701, 0.7904], ["O", 0.7965, 0.7504, 0.9126], ["O", 0.207, 0.0976, 0.5085], ["Ge", 0.1051, 0.8442, 0.7392], ["Ge", 0.6071, 0.8193, 0.471], ["O", 0.9952, 0.7821, 0.4905], ["Nb", 0.821, 0.9973, 0.617], ["O", 0.4264, 0.9587, 0.5215], ["Nb", 0.1423, 0.0983, 0.9162], ["O", 0.9255, 0.4498, 0.9124], ["O", 0.8678, 0.7656, 0.8344], ["Nb", 0.1463, 0.6626, 0.9235], ["O", 0.8996, 0.8979, 0.5673], ["O", 0.0422, 0.7191, 0.8762], ["O", 0.6946, 0.4759, 0.4997], ["O", 0.7288, 0.8406, 0.7759], ["O", 0.5633, 0.7498, 0.9586], ["Nb", 0.9073, 0.293, 0.9084], ["O", 0.7117, 0.2418, 0.5109], ["O", 0.4864, 0.4859, 0.5477], ["Ge", 0.6437, 0.3459, 0.4716], ["Ge", 0.6721, 0.6672, 0.9307], ["Ge", 0.0116, 0.0994, 0.7469], ["O", 0.4101, 0.3341, 0.8748], ["O", 0.5793, 0.4624, 0.4368], ["O", 0.1992, 0.7095, 0.4413], ["O", 0.259, 0.2355, 0.9371], ["O", 0.5603, 0.7382, 0.5709], ["O", 0.4087, 0.9606, 0.5924], ["Nb", 0.6441, 0.5953, 0.5348], ["Nb", 0.8918, 0.8737, 0.8821], ["Ge", 0.1977, 0.0955, 0.4582], ["O", 0.5358, 0.0842, 0.8991], ["O", 0.9629, 0.482, 0.5639], ["O", 0.8946, 0.6073, 0.7772], ["Nb", 0.5428, 0.8992, 0.562], ["O", 0.0055, 0.2119, 0.9543], ["Ge", 0.0681, 0.6597, 0.4665], ["O", 0.0636, 0.2233, 0.8817], ["O", 0.7469, 0.7052, 0.7096], ["O", 0.8796, 0.3601, 0.6295], ["O", 0.7167, 0.5486, 0.9625], ["O", 0.2856, 0.0735, 0.8875], ["O", 0.5011, 0.2312, 0.9558], ["O", 0.9856, 0.1941, 0.7057], ["O", 0.6813, 0.5121, 0.7532], ["O", 0.0765, 0.013, 0.4373], ["O", 0.1066, 0.2834, 0.5738], ["O", 0.1895, 0.0207, 0.9645], ["O", 0.5428, 0.6946, 0.4945], ["Nb", 0.4077, 0.3504, 0.5308], ["O", 0.8749, 0.3843, 0.4067], ["O", 0.2426, 0.7691, 0.7412], ["O", 0.8818, 0.0095, 0.7544], ["O", 0.1601, 0.0323, 0.5798], ["O", 0.7474, 0.2345, 0.9227], ["O", 0.5554, 0.9388, 0.4405], ["Nb", 0.3001, 0.4471, 0.8495], ["O", 0.7135, 0.5153, 0.5807], ["Nb", 0.0095, 0.3075, 0.8224], ["Ge", 0.8523, 0.1723, 0.5145], ["O", 0.089, 0.5419, 0.4997], ["O", 0.2464, 0.385, 0.5206], ["O", 0.0233, 0.7278, 0.9594], ["O", 0.4893, 0.7041, 0.7581], ["O", 0.9295, 0.5412, 0.6992], ["O", 0.1998, 0.5435, 0.9631], ["Nb", 0.8597, 0.2438, 0.6711], ["Nb", 0.8617, 0.8595, 0.518], ["O", 0.7256, 0.7529, 0.4423], ["O", 0.3833, 0.8861, 0.9886], ["O", 0.0299, 0.966, 0.9032], ["O", 0.6748, 0.0384, 0.9714], ["O", 0.2189, 0.5382, 0.8848], ["O", 0.3684, 0.8439, 0.4071], ["Nb", 0.8475, 0.4795, 0.7447], ["O", 0.9922, 0.4881, 0.8352], ["O", 0.3444, 0.0444, 0.4476], ["O", 0.8929, 0.9835, 0.8361], ["O", 0.0179, 0.8184, 0.7824], ["O", 0.4906, 0.3002, 0.487], ["O", 0.8864, 0.6297, 0.628], ["O", 0.8714, 0.3751, 0.9876], ["O", 0.3009, 0.5129, 0.7378], ["Nb", 0.0665, 0.3965, 0.5304], ["O", 0.9754, 0.0959, 0.6298], ["O", 0.8691, 0.2808, 0.8516], ["O", 0.7778, 0.3343, 0.7051], ["O", 0.7751, 0.9874, 0.9], ["O", 0.781, 0.6997, 0.528], ["O", 0.8305, 0.866, 0.6472], ["Ge", 0.6332, 0.5086, 0.8516], ["O", 0.8789, 0.0248, 0.4955], ["Nb", 0.8819, 0.701, 0.6797], ["Nb", 0.4, 0.1992, 0.9097], ["Ge", 0.0434, 0.1425, 0.5859], ["O", 0.6735, 0.9012, 0.5116], ["O", 0.1877, 0.3516, 0.8237], ["Ge", 0.8562, 0.496, 0.6025], ["O", 0.6713, 0.986, 0.5872], ["O", 0.375, 0.3936, 0.9915], ["O", 0.1725, 0.6353, 0.8041], ["O", 0.707, 0.2438, 0.436], ["O", 0.3937, 0.543, 0.8165], ["O", 0.972, 0.2831, 0.5023], ["O", 0.8911, 0.8807, 0.4096], ["Ge", 0.8704, 0.8978, 0.7935], ["Nb", 0.0122, 0.6519, 0.8239], ["O", 0.8658, 0.8823, 0.9894], ["Nb", 0.3219, 0.6336, 0.7685], ["Nb", 0.3152, 0.0526, 0.5534], ["O", 0.7537, 0.1178, 0.6527], ["O", 0.3763, 0.3676, 0.4084], ["O", 0.5902, 0.594, 0.8941], ["O", 0.2586, 0.7708, 0.9246]]}, "definitions": "The barrier for holes is the channel's valence edge less the insulator's, and that for electrons is the insulator's conduction edge less the channel's. By our own rule, the glass's valence edge passes over one filled level for every 20 anions, which in oxides usually puts it 0.2 to 0.7 eV under the highest, and with nitrogen can put it further. Its conduction edge passes over up to as many empty levels that are spread over fewer than ten atoms.", "run_times": ["r²SCAN and HSE06 on the channel's crystal in our DFT code (8 atoms): 26 s on 16 vCPUs (Intel Xeon).", "melt, quench and vibrations of the glass with PET-MAD, 6 runs (99 atoms): 2,229 to 2,612 s each on 4 vCPUs (AMD EPYC).", "r²SCAN relaxation of the glass in our DFT code, 6 runs (99 atoms): 161 to 704 s each on 16 vCPUs (AMD EPYC, Intel Xeon).", "levels of the glass in our DFT code, once with HSE06 and twice with dielectric-dependent PBE0, 6 runs (99 atoms): 422 to 892 s each on 16 vCPUs (AMD EPYC, Intel Xeon).", "melt and quench of the insulator on the channel with PET-MAD, 10 runs (213 atoms): 1,018 to 1,329 s each on 16 vCPUs (AMD EPYC).", "r²SCAN relaxation of the stack in our DFT code, 10 runs (213 atoms): 157 to 333 s each on 16 vCPUs (AMD EPYC, Intel Xeon)."]}